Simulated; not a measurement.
{"formula": "TlCuSbBr6", "space_group": "C2", "property": "band gap", "method": {"name": "HSE06, without phonons or spin–orbit coupling, but for the values that name the coupling", "program": "dft", "known_error": "In our tests on 44 magnetic insulators of 3d metals, HSE06 missed the measured gap, mostly an edge of absorption, by 0.7 eV on average, and was usually too wide."}, "notes": ["Whether the gap is direct is judged in the zone of the magnetic cell, which is twice as large as the crystal's primitive cell and folds its bands.", "That is with the moments along c, and is only an estimate, since a magnet's band edges may be other states in the two methods.", "The remaining notes are on the crystal's structure and ground state.", "r²SCAN binds monovalent Cu in halides too weakly against divalent Cu and the metal, by 0.3 to 0.5 eV for each Cu atom in our tests against measurement. So it makes the real CuCl, CuBr and CuI unstable, and halides with less Cu too stable.", "r²SCAN+rVV10 can choose the wrong magnetic order, or give one to a crystal that really has none."], "structure": {"cell": {"a": 7.27, "b": 11.814, "c": 6.897, "beta": 95.52}, "sites": [["Tl", "2a", 0, 0, 0], ["Cu", "2b", 0, 0.6811, 0.5], ["Sb", "2b", 0, 0.3376, 0.5], ["Br", "4c", 0.1235, 0.5379, 0.7312], ["Br", "4c", 0.1812, 0.1953, 0.7542], ["Br", "4c", 0.1755, 0.8272, 0.6955]], "relaxed_in": "r²SCAN+rVV10", "starting_structure": "a calculated one from the Alexandria database"}, "values": {"band_gap_eV": 1.31, "gap_type": "indirect", "least_direct_gap_eV": 1.36, "band_gap_with_spin_orbit_eV": 1.24, "sizes_of_the_largest_moments_within_atomic_spheres_μB": {"Cu": 0.57}}, "ground_state": {"method": "r²SCAN+rVV10", "program": "dft", "energy_above_hull_meV_per_atom": 59, "band_gap_eV": 0.49, "band_gap_with_spin_orbit_eV": 0.43, "magnetic_order": "antiferromagnetic"}, "notes_on_the_results": {"notes": ["The gap with spin–orbit coupling is HSE06's, less the 0.07 eV that the coupling takes from the gap in r²SCAN+rVV10 on this structure.", "The coupling changes the ground state's gap by at most a third, and on average narrows its direct gaps by under a third of the least one, so the bands are taken not to be inverted by it."]}, "run_times": {"this_property": ["HSE06 single point with band energies (18 atoms, 12 k-points, bands at 6 k-points, spin-polarised): 2.8 min on 16 vCPUs (Intel Xeon)."]}}